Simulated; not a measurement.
{"formula": "WFePt4", "space_group": "P4/mmm", "property": "relaxed structure and formation energy", "method": {"name": "r²SCAN", "program": "our DFT code", "known_error": "On magnetic metals in our tests, it missed measured formation enthalpies by 0.08 eV per atom and volumes by 2% on average. Its competing phases and elements may have used any of our builds. Put on one zero, their energies agreed within 0.13 meV per atom in nine of ten, but about one magnetic run in fifty ended in another state."}, "notes": ["A learned potential took the relaxation's first steps, and DFT finished it. No distortion of lower symmetry was looked for, except any that an order of spins or orbitals brings, so the crystal may be unstable against one.", "The values with spin–orbit coupling rest on a further run, with no atom moved and the spins started along c. All the others leave it out. In our tests on six compounds, our DFT code and VASP differed by 0.01 eV per atom on average in the coupling's effect on the formation energy.", "The hull is built from a list of measured and predicted phases of these elements, in the same method. Most of those were relaxed by a learned potential and then loosely by DFT, which in a few left the potential's cell as it was.", "In our tests the cohesive energies of 22 transition metals missed by 0.4 eV per atom on average, and a compound carries its elements' errors in proportion.", "The states at the Fermi level are averaged over about 0.1 eV.", "A label such as Pt1 counts that element's sites, in the structure's order.", "The formation energy is relative to bcc W, ferromagnetic bcc Fe and fcc Pt.", "Our list of phases has no other structure of this formula, so none was compared.", "r²SCAN puts the magnetic metals Cr, Fe and Co too low in energy beside many of their compounds, so one that has been made can seem unstable, most of all where that element is among its competing phases. In our tests, the formation energies of CoSb, Co₂P, Zr₂Co, HfCo₂, FeGe, FeSi and Cr₃Si lay about 0.1 to 0.2 eV per atom above measured ones, but those of Pt's alloys with Cr or Fe (CrPt₃, FePt, FePt₃ and Fe₃Pt) lay about as far below.", "r²SCAN can give a metal moments that are too large, or that the real one lacks, and can choose the wrong order."], "values": {"formation_energy_eV_per_atom": -0.306, "energy_above_hull_meV_per_atom": 24, "cohesive_energy_eV_per_atom": 6.2, "band_gap_eV": 0.0, "states_at_fermi_level_per_eV_per_atom": 0.58, "unenhanced_sommerfeld_coefficient_mJ_per_K2_per_mol_of_atoms": 1.37, "density_g_per_cm3": 19.02, "volume_Å3_per_atom": 14.85, "magnetic_order": "antiferromagnetic", "kind_of_order_is_decided_in_this_method": true, "net_moment_μB_per_formula_unit": 0.0, "formation_energy_with_spin_orbit_eV_per_atom": -0.281, "band_gap_with_spin_orbit_eV": 0.0, "states_at_fermi_level_with_spin_orbit_per_eV_per_atom": 0.59, "dimensions_of_bonding": 3, "is_polar": false, "nearest_neighbours_Å": {"Fe–Pt": 2.65, "W–Pt": 2.74}, "neighbours": {"W": "8 Pt at 2.74 Å and 4 W at 2.76 Å [cuboctahedron]", "Fe": "8 Pt at 2.65 Å and 4 Fe at 2.76 Å [cuboctahedron]", "Pt1": "4 Fe at 2.65 Å and 8 Pt (4 at 2.76 and 4 at 2.90 Å) [cuboctahedron]", "Pt2": "4 W at 2.74 Å and 8 Pt (4 at 2.76 and 4 at 2.90 Å) [cuboctahedron]"}, "lowest_mixture_of_other_formulas": [{"formula": "WPt2", "space_group": "Immm", "share_of_atoms": 0.5, "formation_energy_eV_per_atom": -0.348, "structure_is_from": "the Materials Project"}, {"formula": "FePt3", "space_group": "Pm-3m", "share_of_atoms": 0.333, "formation_energy_eV_per_atom": -0.297, "structure_is_from": "the Materials Project"}, {"formula": "FePt", "space_group": "P4/mmm", "share_of_atoms": 0.167, "formation_energy_eV_per_atom": -0.341, "structure_is_from": "the Materials Project"}], "energy_above_that_mixture_meV_per_atom": 24}, "structure": {"cell": {"a": 2.758, "c": 11.71}, "sites": [["W", "1a", 0, 0, 0], ["Fe", "1d", 0.5, 0.5, 0.5], ["Pt", "2g", 0, 0, 0.3469], ["Pt", "2h", 0.5, 0.5, 0.1641]], "relaxed_in": "r²SCAN", "before_relaxation": {"source": "a calculated one from the Alexandria database", "space_group": "P4/mmm", "cell": {"a": 2.772, "c": 11.827}, "sites": [["W", "1a", 0, 0, 0], ["Fe", "1d", 0.5, 0.5, 0.5], ["Pt", "2g", 0, 0, 0.3472], ["Pt", "2h", 0.5, 0.5, 0.1648]]}}, "run_times": {"relaxation_and_ground_state": ["The learned potential PET-OMat, first guess at the structure, which DFT may not use (6 atoms): 10 s on 4 vCPUs (AMD EPYC).", "Our DFT code, r²SCAN single point, 10 runs: from 8 s (6 atoms, 484 k-points, light settings) to 27 s (6 atoms, 1,296 k-points, spin-polarised) on 4 vCPUs (AMD EPYC), summing to 2.8 min.", "Our DFT code, r²SCAN single point, 7 runs (spin-polarised): from 10 s (12 atoms, 256 k-points, light settings) to 20 s (24 atoms, 128 k-points, light settings) on 16 vCPUs (AMD EPYC), summing to 1.7 min.", "Our DFT code, r²SCAN relaxation, 5 runs (spin-polarised): from 7 s (6 atoms, 972 k-points, 5 steps) to 26 s (12 atoms, 648 k-points, 5 steps) on 16 vCPUs (AMD EPYC), summing to 64 s.", "Our DFT code, r²SCAN single point with band energies (12 atoms, 648 k-points, bands at 147 k-points, spin-polarised): 25 s on 16 vCPUs (AMD EPYC).", "Our DFT code, r²SCAN single point with density of states (12 atoms, 162 k-points, 1,296-point k-mesh for the density of states, spin-polarised): 20 s on 16 vCPUs (Intel Xeon).", "Our DFT code, r²SCAN+SOC single point with density of states (12 atoms, 162 k-points, 1,296-point k-mesh for the density of states): 57 s on 16 vCPUs (AMD EPYC).", "Together these used 84 vCPU-minutes."]}}